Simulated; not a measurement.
{"formula": "V2O5", "space_group": "Pnma", "property": "surface energy and band edges", "of": {"face": "(0 1 1)", "termination": "O, with V at 0.64 Å beneath it as cut"}, "method": {"name": "r²SCAN+rVV10 on a slab, with HSE06 for the band edges that are marked so", "program": "dft", "known_error": "In our tests on ten faces, ionisation energies were on average 0.4 eV off in HSE06 and 0.8 in r²SCAN, and up to 1.1 and 1.7 too low (MgO), and seven faces' affinities 0.3 and 0.4 eV off on average, and up to 0.9 and 1.2; the surface energy is untested."}, "notes": ["Layers, chains or molecules can stay where the learned potential left them, with forces under the limit, so the outer atoms' moves are unsure.", "The cut isn't flat, but goes round some atoms.", "The cut breaks 4.6 V–O (1.77 Å) bonds per nm², for the two new faces together.", "The slab is bare and stoichiometric. A learned potential (PET-OMat) chose its cut and starting positions, from which r²SCAN+rVV10 relaxed it, with its middle held. A reconstruction may have been missed.", "The remaining notes are on the crystal's structure and ground state.", "A crystal with this formula and space group has been made, but this one began from another, predicted structure, and needn't have the same arrangement of atoms.", "In our tests on thirteen oxides of pentavalent V, the gap in r²SCAN was from 13% narrower than the measured one to 30% wider, and more often wider."], "caution": "Some of these results are doubtful; see the notes after them.", "values": {"surface_energy_J_per_m2": 0.37, "ionisation_energy_eV": 9.33, "electron_affinity_eV": 6.43, "ionisation_energy_hse06_eV": 10.07, "electron_affinity_hse06_eV": 6.01, "gap_at_face_eV": 2.9, "tensile_surface_stress_averaged_over_directions_N_per_m": -0.6, "outer_atoms_move_out_from_slab_middle_A": {"O": -0.06}}, "measured": ["Measured on V2O5 (Pmmn): electron affinity 6.46 eV."], "structure": {"cell": {"a": 9.038, "b": 5.846, "c": 7.62}, "sites": [["V", "4c", 0.079, 0.25, 0.1822], ["V", "4c", 0.3211, 0.25, 0.8452], ["O", "4c", 0.192, 0.25, 0.7076], ["O", "4c", 0.2435, 0.25, 1.0592], ["O", "4c", 0.4378, 0.25, 0.4423], ["O", "8d", 0.0757, 0.4958, 0.316]], "relaxed_in": "r²SCAN+rVV10", "starting_structure": "a calculated one from the Materials Project", "slab": {"atoms": 140, "thickness_A": 23.2, "surface_cell": {"a": 9.04, "b": 9.6, "gamma": 90.0}}}, "ground_state": {"method": "r²SCAN+rVV10", "program": "dft", "energy_above_hull_meV_per_atom": 55, "magnetic_order": "none"}, "notes_on_the_results": {"notes": ["Relaxing moves V atoms by up to 1.4 Å, so the values are of a face that has rearranged, and may no longer end as it was cut.", "The remaining notes are on the crystal's structure and ground state.", "The crystal's relaxation moved far from the starting structure.", "The crystal lies 55 meV per atom above another structure of this formula, one from our own calculations in space group P4/n.", "Another structure of this formula, a measured one (COD 2020756) in space group Pmmn, lies 42 meV per atom below the crystal."]}, "run_times": {"this_property": ["The learned potential PET-OMat, first guess at the structure, which DFT may not use (28 atoms): 13 s on 4 vCPUs (AMD EPYC).", "The learned potential PET-OMat, screening and relaxations of candidate slabs, 4 runs: from 3.9 min (at most 128 atoms, 1 face) to 14 min (at most 128 atoms, 12 faces) on 16 vCPUs, summing to 32 min.", "r²SCAN+rVV10 relaxation in a fixed cell, 6 runs (cell with vacuum): from 19 s (84 atoms, 9 k-points, 4 steps) to 80 s (84 atoms, 6 k-points, 7 steps) on 16 vCPUs, summing to 4.8 min.", "r²SCAN+rVV10 single point, 10 runs: from 10 s (56 atoms, 12 k-points, cell with vacuum) to 96 s (140 atoms, 9 k-points, cell with vacuum) on 16 vCPUs, summing to 5.4 min.", "r²SCAN+rVV10 single point, 2 runs (28 atoms): 17 s (36 k-points) and 25 s (48 k-points) on 4 vCPUs (Intel Xeon).", "r²SCAN+rVV10 single point with band energies, 3 runs (cell with vacuum): from 61 s (84 atoms, 12 k-points, bands at 22 k-points) to 3.6 min (84 atoms, 12 k-points, bands at 18 k-points) on 16 vCPUs, summing to 5.9 min.", "r²SCAN+rVV10 single point with band energies, 2 runs (28 atoms, bands at 1 k-point): 26 s (24 k-points) and 28 s (36 k-points) on 4 vCPUs (Intel Xeon).", "HSE06 single point with band energies (28 atoms, 36 k-points, bands at 2 k-points): 34 s on 16 vCPUs (AMD EPYC).", "HSE06 single point, 3 runs (cell with vacuum): from 81 s (56 atoms, 6 k-points) to 2.9 min (84 atoms, 4 k-points) on 16 vCPUs (Intel Xeon), summing to 6.1 min.", "Together these used 15 vCPU-hours.", "These runs were for 3 cuts of its faces together."]}}